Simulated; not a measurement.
{"formula": "YBiO4", "space_group": "C2/c", "property": "surface energy and band edges", "of": {"face": "(0 1 0)", "termination": "2 O, with Y at 0.92 Å beneath it as cut"}, "method": {"name": "r²SCAN on a slab, with HSE06 for the band edges that are marked so", "program": "dft", "known_error": "In our tests on ten faces, ionisation energies were on average 0.4 eV off in HSE06 and 0.8 in r²SCAN, and up to 1.1 and 1.7 too low (MgO), and seven faces' affinities 0.3 and 0.4 eV off on average, and up to 0.9 and 1.2; the surface energy is untested."}, "notes": ["The cut breaks 14.0 Y–O (2.33 Å) bonds per nm², for the two new faces together.", "The slab is bare and stoichiometric. A learned potential (PET-OMat) chose its cut and starting positions, from which r²SCAN relaxed it, with its middle held. A reconstruction may have been missed.", "The remaining notes are on the crystal's structure and ground state.", "The gap in r²SCAN is typically 20 to 30% too narrow, by our tests."], "structure": {"cell": {"a": 7.217, "b": 11.112, "c": 5.237, "beta": 131.08}, "sites": [["Y", "4e", 0, 0.1353, 0.25], ["Bi", "4e", 0, 0.6034, 0.25], ["O", "8f", 0.1755, 0.2822, 0.6691], ["O", "8f", 0.2466, 0.4721, 0.2342]], "relaxed_in": "r²SCAN", "starting_structure": "a calculated one from the Open Quantum Materials Database", "slab": {"atoms": 36, "thickness_A": 16.7, "surface_cell": {"a": 5.24, "b": 5.46, "gamma": 95.2}}}, "values": {"surface_energy_J_per_m2": 0.99, "ionisation_energy_eV": 7.84, "electron_affinity_eV": 6.62, "ionisation_energy_hse06_eV": 8.65, "electron_affinity_hse06_eV": 6.42, "gap_at_face_eV": 1.23, "tensile_surface_stress_averaged_over_directions_N_per_m": 1.2, "outer_atoms_move_out_from_slab_middle_A": {"O": -0.03}}, "ground_state": {"method": "r²SCAN", "program": "dft", "energy_above_hull_meV_per_atom": 0, "magnetic_order": "none"}, "notes_on_the_results": {"notes": ["The values leave out spin–orbit coupling, which takes the crystal's gap from 1.23 to 1.26 eV, and can move both band edges."]}, "run_times": {"this_property": ["The learned potential PET-OMat, first guess at the structure, which DFT may not use (12 atoms): 9 s on 4 vCPUs (AMD EPYC).", "The learned potential PET-OMat, screening and relaxations of candidate slabs, 3 runs (at most 128 atoms): from 44 s (1 face) to 7.0 min (13 faces) on 16 vCPUs (AMD EPYC), summing to 9.3 min.", "r²SCAN relaxation in a fixed cell, 6 runs (cell with vacuum): from 11 s (24 atoms, 12 k-points, 7 steps) to 40 s (72 atoms, 9 k-points, 10 steps) on 16 vCPUs, summing to 2.5 min.", "r²SCAN single point, 9 runs: from 11 s (48 atoms, 9 k-points, cell with vacuum) to 3.5 min (60 atoms, 99 k-points, cell with vacuum) on 16 vCPUs (AMD EPYC), summing to 6.8 min.", "r²SCAN single point, 7 runs: from 10 s (12 atoms, 72 k-points) to 24 s (24 atoms, 16 k-points, cell with vacuum) on 4 vCPUs (AMD EPYC), summing to 1.8 min.", "r²SCAN single point with band energies, 3 runs (cell with vacuum): from 27 s (36 atoms, 16 k-points, bands at 38 k-points) to 52 s (72 atoms, 20 k-points, bands at 20 k-points) on 16 vCPUs (AMD EPYC), summing to 2.1 min.", "r²SCAN single point with band energies, 2 runs (12 atoms, bands at 1 k-point): 7 s (45 k-points) and 9 s (112 k-points) on 4 vCPUs (AMD EPYC).", "HSE06 single point (12 atoms, 112 k-points): 20 s on 16 vCPUs (AMD EPYC).", "HSE06 single point, 3 runs (cell with vacuum): from 97 s (24 atoms, 9 k-points) to 37 min (48 atoms, 9 k-points) on 16 vCPUs (AMD EPYC), summing to 42 min.", "Together these used 17 vCPU-hours.", "These runs were for 4 cuts of its faces together."]}}